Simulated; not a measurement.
{"formula": "CsPmGeBr6", "space_group": "P312", "property": "relaxed structure and formation energy", "method": {"name": "r²SCAN+rVV10", "program": "our DFT code"}, "notes": ["A learned potential took the relaxation's first steps, and DFT finished it. No distortion of lower symmetry was looked for, except any that an order of spins or orbitals brings, so the crystal may be unstable against one.", "The hull is built from a list of measured and predicted phases of these elements, in the same method. Most of those were relaxed by a learned potential and then loosely by DFT, which in a few left the potential's cell as it was.", "The density takes Pm's mass number as 145.", "Our list of phases has no other structure of this formula, so none was compared.", "Pm is calculated as trivalent, with its 4f electrons held in the core, so their moment and levels are left out. Its PAW file is pslibrary's, regenerated with an added f projector that was set by agreement with VASP.", "Holding 4f in the core leaves false steps in formation energy from one lanthanide to the next. The energy above the hull mostly cancels these steps. A frozen 4f shell overstates the lanthanides' contraction. In our r²SCAN tests against measured cells, insulators' volumes were typically 2% too large with Pr or Nd and 1 to 2% too small with Dy to Tm, against 0.5% too large with Y, La or Lu.", "Promethium has no stable isotope, so this crystal is radioactive.", "The gap in r²SCAN+rVV10 is usually too narrow, but the 4f levels that are left out, above all Pr's and Tb's, can really lie inside a wide gap, and make the real one narrower still."], "structure": {"cell": {"a": 7.375, "c": 7.661}, "sites": [["Cs", "1a", 0, 0, 0], ["Pm", "1d", "1/3", "2/3", 0.5], ["Ge", "1f", "2/3", "1/3", 0.5], ["Br", "6l", 0.3845, 0.0073, 0.2839]], "relaxed_in": "r²SCAN+rVV10", "before_relaxation": {"source": "a calculated one from the Alexandria database", "space_group": "P312", "cell": {"a": 7.47, "c": 8.071}, "sites": [["Cs", "1a", 0, 0, 0], ["Pm", "1d", "1/3", "2/3", 0.5], ["Ge", "1f", "2/3", "1/3", 0.5], ["Br", "6l", 0.381, 0.0053, 0.2952]]}}, "values": {"formation_energy_eV_per_atom": -1.584, "energy_above_hull_meV_per_atom": 70, "band_gap_eV": 3.68, "gap_is_direct": false, "least_direct_gap_eV": 3.69, "density_g_per_cm3": 3.82, "volume_Å3_per_atom": 40.09, "magnetic_order_without_4f_moments": "none", "dimensions_of_bonding": 3, "is_polar": false, "nearest_neighbours_Å": {"Ge–Br": 2.8, "Pm–Br": 2.87, "Cs–Br": 3.55}, "neighbours": {"Cs": "6 Br at 3.55 Å [CsBr₆ octahedron, angles 86 to 95°]", "Pm": "6 Br at 2.87 Å [PmBr₆ octahedron, angles 82 to 100°]", "Ge": "6 Br at 2.80 Å [GeBr₆ octahedron, angles 84 to 100°]", "Br": "1 Ge at 2.80 Å, 1 Pm at 2.87 Å and 1 Cs at 3.55 Å"}, "lowest_mixture_of_other_formulas": [{"formula": "CsGeBr3", "space_group": "R3m", "share_of_atoms": 0.556, "formation_energy_eV_per_atom": -1.239, "structure_is_from": "the Materials Project"}, {"formula": "PmBr3", "space_group": "Cmcm", "share_of_atoms": 0.444, "formation_energy_eV_per_atom": -2.172, "structure_is_by_analogy": true}], "energy_above_that_mixture_meV_per_atom": 70}, "notes_on_the_results": {"notes": ["Through its 6 Br, Pm shares edges with 3 Ge. Through its 6 Br, Ge shares edges with 3 Pm. That count leaves out Cs.", "The formation energy is relative to bcc Cs, double hcp Pm, diamond Ge and solid Br₂.", "No moments survive from a start with parallel spins.", "The band gap is indirect, from a point near k = (0.67, −0.33, 0.47) to a point near k = (0.67, −0.33, 0.25). At their nearest, the two edges' k-points lie 0.18 Å⁻¹ apart. The least direct gap lies at a point near k = (0.67, −0.33, 0.28). Here k is in the reciprocal axes of the conventional cell."], "on_the_method": {"known_error": "On compounds with a large volume per atom in our tests, it missed measured formation enthalpies by 0.06 eV per atom and volumes by 1.7% on average. Its competing phases and elements may have used any of our builds. Put on one zero, their energies agreed within 0.13 meV per atom in nine of ten, but about one magnetic run in fifty ended in another state."}}, "run_times": {"relaxation_and_ground_state": ["The learned potential PET-OMat, first guess at the structure, which DFT may not use (9 atoms): 9 s on 4 vCPUs (AMD EPYC).", "Our DFT code, r²SCAN+rVV10 single point (9 atoms, 3×3×3 k-mesh, spin-polarised): 11 s on 4 vCPUs (Intel Xeon).", "Our DFT code, r²SCAN+rVV10 relaxation (9 atoms, 3×3×3 k-mesh, 10 steps): 30 s on 4 vCPUs (Intel Xeon).", "Our DFT code, r²SCAN+rVV10 relaxation (9 atoms, 5×5×5 k-mesh, 2 steps): 15 s on 16 vCPUs (Intel Xeon).", "Our DFT code, r²SCAN+rVV10 single point with band energies, 3 runs (9 atoms, 3×3×3 k-mesh): from 11 s (bands at 15 k-points) to 39 s (bands at 35 k-points) on 4 vCPUs (Intel Xeon), summing to 70 s.", "Together these used 12 vCPU-minutes."]}}